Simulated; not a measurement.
{"series": "dissociative adsorption, as the face changes (reaction: Si₂H₆(g) → Si₂H₅* + H*; crystal: Ge; cover of the other sites: none)", "what_changes": "the face", "about": "These values are gathered from the members' own records, and the series may have further members that aren't given here. A pair of members is compared in the methods that have both. The methods disagree on it if two put it in opposite orders, each by more than any stated margin, and it's otherwise too close to tell if one is within that margin. Signs are counted likewise. A percentage is null where the mean size is within the margin. Agreement between methods doesn't show that they're right.", "quantities": [{"quantity": "the barrier from the lowest earlier minimum on the surface to the saddle, in eV", "methods_and_checks": ["Plane-wave PAW DFT on slabs in the DFT code, with no zero-point terms. A learned potential proposed the structures, r²SCAN+rVV10 converged them, and any other method is a single point on those. This sort of step missed our check against measurements. Against 3 measured activation energies of hydrides' and HCl's sticking on Si(001) and Ge(001), with zero-point terms added and the lowest of our mechanisms for each, r²SCAN+rVV10 was off by 0.33 eV on average (98% of their mean size), and too low in each. On the same structures the error was 0.26 eV (77%) in HSE06-D3(BJ), 0.21 eV (62%) in rev-vdW-DF2, 0.19 eV (57%) in RPBE. An apparent activation energy of sticking is only a rough measure of the saddle's energy from the gas. RPBE has no dispersion term, so can put a state that dispersion binds, as it does a large adsorbed molecule, far too high. The methods' agreement is therefore also counted without it."], "members": [{"member": "(001)-2×1, at the two atoms of one dimer (bare Ge and bare Ge)", "r²SCAN+rVV10": 0.49, "HSE06-D3(BJ)": 0.63, "rev-vdW-DF2": 0.57, "RPBE": 0.33}, {"member": "(111)-2×2 with adatoms, at an adatom and the nearest rest atom (bare Ge and bare Ge)", "note": "Its own record lists a doubt.", "r²SCAN+rVV10": 0.67, "HSE06-D3(BJ)": 0.66, "rev-vdW-DF2": 0.79, "RPBE": 0.94}], "agreement": {"margin": 0.03, "all methods but RPBE": {"on_each_member's_sign": {"agree": 2, "disagree": 0}, "on_each_pair's_order": {"agree": 0, "disagree": 0, "too_close_to_tell": 1}}, "all methods": {"on_each_member's_sign": {"agree": 2, "disagree": 0}, "on_each_pair's_order": {"agree": 0, "disagree": 0, "too_close_to_tell": 1}}, "HSE06-D3(BJ) against r²SCAN+rVV10": {"on_each_member's_sign": {"agree": 2, "disagree": 0}, "on_each_pair's_order": {"agree": 0, "disagree": 0, "too_close_to_tell": 1}, "mean_difference": 0.065, "mean_absolute_difference_as_percent_of_the_mean_size": 12.9, "mean_absolute_difference_in_changes_between_members_as_percent_of_their_mean_size": 83.3}, "rev-vdW-DF2 against r²SCAN+rVV10": {"on_each_member's_sign": {"agree": 2, "disagree": 0}, "on_each_pair's_order": {"agree": 1, "disagree": 0}, "mean_difference": 0.1, "mean_absolute_difference_as_percent_of_the_mean_size": 17.2, "mean_absolute_difference_in_changes_between_members_as_percent_of_their_mean_size": 22.2}, "RPBE against r²SCAN+rVV10": {"on_each_member's_sign": {"agree": 2, "disagree": 0}, "on_each_pair's_order": {"agree": 1, "disagree": 0}, "mean_difference": 0.055, "mean_absolute_difference_as_percent_of_the_mean_size": 37.1, "mean_absolute_difference_in_changes_between_members_as_percent_of_their_mean_size": 238.9}}}, {"quantity": "the largest rise on the whole way from the reactants to the products, any desorption included, in eV", "methods_and_checks": ["Plane-wave PAW DFT on slabs in the DFT code, with no zero-point terms. A learned potential proposed the structures, r²SCAN+rVV10 converged them, and any other method is a single point on those. This sort of step missed our check against measurements. Against 3 measured activation energies of hydrides' and HCl's sticking on Si(001) and Ge(001), with zero-point terms added and the lowest of our mechanisms for each, r²SCAN+rVV10 was off by 0.33 eV on average (98% of their mean size), and too low in each. On the same structures the error was 0.26 eV (77%) in HSE06-D3(BJ), 0.21 eV (62%) in rev-vdW-DF2, 0.19 eV (57%) in RPBE. An apparent activation energy of sticking is only a rough measure of the saddle's energy from the gas. RPBE has no dispersion term, so can put a state that dispersion binds, as it does a large adsorbed molecule, far too high. The methods' agreement is therefore also counted without it."], "members": [{"member": "(001)-2×1, at the two atoms of one dimer (bare Ge and bare Ge)", "r²SCAN+rVV10": 0.49, "HSE06-D3(BJ)": 0.63, "rev-vdW-DF2": 0.57, "RPBE": 0.72}, {"member": "(111)-2×2 with adatoms, at an adatom and the nearest rest atom (bare Ge and bare Ge)", "note": "Its own record lists a doubt.", "r²SCAN+rVV10": 0.67, "HSE06-D3(BJ)": 0.66, "rev-vdW-DF2": 0.79, "RPBE": 1.15}], "agreement": {"margin": 0.03, "all methods but RPBE": {"on_each_member's_sign": {"agree": 2, "disagree": 0}, "on_each_pair's_order": {"agree": 0, "disagree": 0, "too_close_to_tell": 1}}, "all methods": {"on_each_member's_sign": {"agree": 2, "disagree": 0}, "on_each_pair's_order": {"agree": 0, "disagree": 0, "too_close_to_tell": 1}}, "HSE06-D3(BJ) against r²SCAN+rVV10": {"on_each_member's_sign": {"agree": 2, "disagree": 0}, "on_each_pair's_order": {"agree": 0, "disagree": 0, "too_close_to_tell": 1}, "mean_difference": 0.065, "mean_absolute_difference_as_percent_of_the_mean_size": 12.9, "mean_absolute_difference_in_changes_between_members_as_percent_of_their_mean_size": 83.3}, "rev-vdW-DF2 against r²SCAN+rVV10": {"on_each_member's_sign": {"agree": 2, "disagree": 0}, "on_each_pair's_order": {"agree": 1, "disagree": 0}, "mean_difference": 0.1, "mean_absolute_difference_as_percent_of_the_mean_size": 17.2, "mean_absolute_difference_in_changes_between_members_as_percent_of_their_mean_size": 22.2}, "RPBE against r²SCAN+rVV10": {"on_each_member's_sign": {"agree": 2, "disagree": 0}, "on_each_pair's_order": {"agree": 1, "disagree": 0}, "mean_difference": 0.355, "mean_absolute_difference_as_percent_of_the_mean_size": 61.2, "mean_absolute_difference_in_changes_between_members_as_percent_of_their_mean_size": 138.9}}}, {"quantity": "the saddle's energy from the gas, in eV", "methods_and_checks": ["Plane-wave PAW DFT on slabs in the DFT code, with no zero-point terms. A learned potential proposed the structures, r²SCAN+rVV10 converged them, and any other method is a single point on those. This sort of step missed our check against measurements. Against 3 measured activation energies of hydrides' and HCl's sticking on Si(001) and Ge(001), with zero-point terms added and the lowest of our mechanisms for each, r²SCAN+rVV10 was off by 0.33 eV on average (98% of their mean size), and too low in each. On the same structures the error was 0.26 eV (77%) in HSE06-D3(BJ), 0.21 eV (62%) in rev-vdW-DF2, 0.19 eV (57%) in RPBE. An apparent activation energy of sticking is only a rough measure of the saddle's energy from the gas. RPBE has no dispersion term, so can put a state that dispersion binds, as it does a large adsorbed molecule, far too high. The methods' agreement is therefore also counted without it."], "members": [{"member": "(001)-2×1, at the two atoms of one dimer (bare Ge and bare Ge)", "r²SCAN+rVV10": -0.06, "HSE06-D3(BJ)": -0.13, "rev-vdW-DF2": 0.14, "RPBE": 0.72}, {"member": "(111)-2×2 with adatoms, at an adatom and the nearest rest atom (bare Ge and bare Ge)", "note": "Its own record lists a doubt.", "r²SCAN+rVV10": 0.31, "HSE06-D3(BJ)": 0.11, "rev-vdW-DF2": 0.43, "RPBE": 1.15}], "agreement": {"margin": 0.03, "all methods but RPBE": {"on_each_member's_sign": {"agree": 1, "disagree": 1}, "on_each_pair's_order": {"agree": 1, "disagree": 0}}, "all methods": {"on_each_member's_sign": {"agree": 1, "disagree": 1}, "on_each_pair's_order": {"agree": 1, "disagree": 0}}, "HSE06-D3(BJ) against r²SCAN+rVV10": {"on_each_member's_sign": {"agree": 2, "disagree": 0}, "on_each_pair's_order": {"agree": 1, "disagree": 0}, "mean_difference": -0.135, "mean_absolute_difference_as_percent_of_the_mean_size": 73.0, "mean_absolute_difference_in_changes_between_members_as_percent_of_their_mean_size": 35.1}, "rev-vdW-DF2 against r²SCAN+rVV10": {"on_each_member's_sign": {"agree": 1, "disagree": 1}, "on_each_pair's_order": {"agree": 1, "disagree": 0}, "mean_difference": 0.16, "mean_absolute_difference_as_percent_of_the_mean_size": 86.5, "mean_absolute_difference_in_changes_between_members_as_percent_of_their_mean_size": 21.6}, "RPBE against r²SCAN+rVV10": {"on_each_member's_sign": {"agree": 1, "disagree": 1}, "on_each_pair's_order": {"agree": 1, "disagree": 0}, "mean_difference": 0.81, "mean_absolute_difference_as_percent_of_the_mean_size": 437.8, "mean_absolute_difference_in_changes_between_members_as_percent_of_their_mean_size": 16.2}}}, {"quantity": "the adsorption energy, in eV", "methods_and_checks": ["Plane-wave PAW DFT on slabs in the DFT code, with no zero-point terms. A learned potential proposed the structures, r²SCAN+rVV10 converged them, and any other method is a single point on those. This sort of step missed our check against measurements. Against 3 measured activation energies of hydrides' and HCl's sticking on Si(001) and Ge(001), with zero-point terms added and the lowest of our mechanisms for each, r²SCAN+rVV10 was off by 0.33 eV on average (98% of their mean size), and too low in each. On the same structures the error was 0.26 eV (77%) in HSE06-D3(BJ), 0.21 eV (62%) in rev-vdW-DF2, 0.19 eV (57%) in RPBE. An apparent activation energy of sticking is only a rough measure of the saddle's energy from the gas. RPBE has no dispersion term, so can put a state that dispersion binds, as it does a large adsorbed molecule, far too high. The methods' agreement is therefore also counted without it."], "members": [{"member": "(001)-2×1, at the two atoms of one dimer (bare Ge and bare Ge)", "r²SCAN+rVV10": -0.54, "HSE06-D3(BJ)": -0.75, "rev-vdW-DF2": -0.43, "RPBE": 0.39}, {"member": "(111)-2×2 with adatoms, at an adatom and the nearest rest atom (bare Ge and bare Ge)", "note": "Its own record lists a doubt.", "r²SCAN+rVV10": -0.36, "HSE06-D3(BJ)": -0.54, "rev-vdW-DF2": -0.36, "RPBE": 0.2}], "agreement": {"margin": 0.03, "all methods but RPBE": {"on_each_member's_sign": {"agree": 2, "disagree": 0}, "on_each_pair's_order": {"agree": 1, "disagree": 0}}, "all methods": {"on_each_member's_sign": {"agree": 0, "disagree": 2}, "on_each_pair's_order": {"agree": 0, "disagree": 1}}, "HSE06-D3(BJ) against r²SCAN+rVV10": {"on_each_member's_sign": {"agree": 2, "disagree": 0}, "on_each_pair's_order": {"agree": 1, "disagree": 0}, "mean_difference": -0.195, "mean_absolute_difference_as_percent_of_the_mean_size": 43.3, "mean_absolute_difference_in_changes_between_members_as_percent_of_their_mean_size": 16.7}, "rev-vdW-DF2 against r²SCAN+rVV10": {"on_each_member's_sign": {"agree": 2, "disagree": 0}, "on_each_pair's_order": {"agree": 1, "disagree": 0}, "mean_difference": 0.055, "mean_absolute_difference_as_percent_of_the_mean_size": 12.2, "mean_absolute_difference_in_changes_between_members_as_percent_of_their_mean_size": 61.1}, "RPBE against r²SCAN+rVV10": {"on_each_member's_sign": {"agree": 0, "disagree": 2}, "on_each_pair's_order": {"agree": 0, "disagree": 1}, "mean_difference": 0.745, "mean_absolute_difference_as_percent_of_the_mean_size": 165.6, "mean_absolute_difference_in_changes_between_members_as_percent_of_their_mean_size": 205.6}}}, {"quantity": "the reaction energy, in eV", "methods_and_checks": ["Plane-wave PAW DFT on slabs in the DFT code, with no zero-point terms. A learned potential proposed the structures, r²SCAN+rVV10 converged them, and any other method is a single point on those. This sort of step missed our check against measurements. Against 3 measured activation energies of hydrides' and HCl's sticking on Si(001) and Ge(001), with zero-point terms added and the lowest of our mechanisms for each, r²SCAN+rVV10 was off by 0.33 eV on average (98% of their mean size), and too low in each. On the same structures the error was 0.26 eV (77%) in HSE06-D3(BJ), 0.21 eV (62%) in rev-vdW-DF2, 0.19 eV (57%) in RPBE. An apparent activation energy of sticking is only a rough measure of the saddle's energy from the gas. RPBE has no dispersion term, so can put a state that dispersion binds, as it does a large adsorbed molecule, far too high. The methods' agreement is therefore also counted without it."], "members": [{"member": "(001)-2×1, at the two atoms of one dimer (bare Ge and bare Ge)", "r²SCAN+rVV10": -1.79, "HSE06-D3(BJ)": -1.95, "rev-vdW-DF2": -1.41, "RPBE": -0.78}, {"member": "(111)-2×2 with adatoms, at an adatom and the nearest rest atom (bare Ge and bare Ge)", "note": "Its own record lists a doubt.", "r²SCAN+rVV10": -1.08, "HSE06-D3(BJ)": -1.36, "rev-vdW-DF2": -0.74, "RPBE": -0.2}], "agreement": {"margin": 0.03, "all methods but RPBE": {"on_each_member's_sign": {"agree": 2, "disagree": 0}, "on_each_pair's_order": {"agree": 1, "disagree": 0}}, "all methods": {"on_each_member's_sign": {"agree": 2, "disagree": 0}, "on_each_pair's_order": {"agree": 1, "disagree": 0}}, "HSE06-D3(BJ) against r²SCAN+rVV10": {"on_each_member's_sign": {"agree": 2, "disagree": 0}, "on_each_pair's_order": {"agree": 1, "disagree": 0}, "mean_difference": -0.22, "mean_absolute_difference_as_percent_of_the_mean_size": 15.3, "mean_absolute_difference_in_changes_between_members_as_percent_of_their_mean_size": 16.9}, "rev-vdW-DF2 against r²SCAN+rVV10": {"on_each_member's_sign": {"agree": 2, "disagree": 0}, "on_each_pair's_order": {"agree": 1, "disagree": 0}, "mean_difference": 0.36, "mean_absolute_difference_as_percent_of_the_mean_size": 25.1, "mean_absolute_difference_in_changes_between_members_as_percent_of_their_mean_size": 5.6}, "RPBE against r²SCAN+rVV10": {"on_each_member's_sign": {"agree": 2, "disagree": 0}, "on_each_pair's_order": {"agree": 1, "disagree": 0}, "mean_difference": 0.945, "mean_absolute_difference_as_percent_of_the_mean_size": 65.9, "mean_absolute_difference_in_changes_between_members_as_percent_of_their_mean_size": 18.3}}}]}